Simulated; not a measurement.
{"formula": "ZnGa2", "space_group": "I4/mmm", "property": "Bader charges", "method": {"name": "r²SCAN, with Bader's analysis of the density", "program": "our DFT code", "known_error": "In our tests on over 100 crystals, our DFT code's and VASP's mean charges of an element differed by 0.01 e in the median, and by about 0.3 e at most, in perchlorates, where our DFT code's match a calculation with all the electrons."}, "notes": ["A Bader charge is not an oxidation state: in a salt it's usually smaller, and in an alloy it also counts how the atoms share the space.", "Our own script averages the atoms' charges, and gives any maximum of the density on a bond between two like atoms of a non-metal or metalloid to those atoms.", "Electrons between the atoms, as in an electride, count as an atom's unless the density has a maximum there."], "values": {"mean_charges_e": {"Zn": 0.06, "Ga": -0.03}, "mean_basin_volumes_Å3": {"Zn": 15.0, "Ga": 17.3}}, "structure": {"cell": {"a": 2.859, "c": 12.147}, "sites": [["Zn", "2a", 0, 0, 0], ["Ga", "4e", 0, 0, 0.3391]], "relaxed_in": "r²SCAN", "starting_structure": "a calculated one from the Alexandria database"}, "ground_state": {"method": "r²SCAN", "program": "our DFT code", "energy_above_hull_meV_per_atom": 120, "magnetic_order": "none"}, "notes_on_the_results": {"notes": ["The remaining notes are on the crystal's structure and ground state.", "Another structure of this formula, one built by analogy in space group Fddd, lies 28 meV per atom below the crystal."]}, "run_times": {"this_property": ["Our DFT code, r²SCAN single point with Bader charges (3 atoms, 4,096 k-points): 15 s on 4 vCPUs (AMD EPYC)."]}}